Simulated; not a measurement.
{"formula": "BaNd2ZnO5", "space_group": "I4/mcm", "property": "the electronic and static permittivities, Born charges and optical vibrations at Γ", "method": {"name": "the dielectric response, starting from the crystal as relaxed in BLYP", "program": "our DFT code", "run_in": "BLYP", "as_run": ["Our DFT code calculated the response to a field and the vibrations at Γ by perturbation theory in BLYP, for the relaxed crystal. The k-mesh may be coarse for the vibrations. It wasn't refined further, since a small error in their forces would change the static permittivity by under 4%."], "by_quantity": ["birefringence: BLYP, of the electrons alone, at long wavelengths; in size", "refractive index: BLYP, of the electrons alone, at long wavelengths"], "in_general": "Perturbation theory gives the electronic permittivity and, except in most magnets, the Born charges. Where it can't take the ground state's functional, another stands in. Harmonic vibrations give the ions' part. Against measurements, r²SCAN's electronic permittivity was typically 5% off (HSE06's 2%), at worst 31% high or 66% low, and the top frequency 3%. Across 120 crystals, r²SCAN's static permittivity was typically 4% off below 20, and 21% above. Our DFT code gives the electrons' response and force constants. A repeat uses VASP. Our own scripts take slopes where runs give only forces or Berry phases, impose symmetry and sum rules, find the modes, and apply Gonze and Lee's formulas.", "caveats": ["Our PAW files hold the 4f electrons of Nd in the core, as those of a trivalent ion, so its 4f moments and levels are left out unless a method treats that shell by name."]}, "notes": ["Our DFT code calculated the response to a field and the vibrations at Γ by perturbation theory in BLYP, for the relaxed crystal. The k-mesh may be coarse for the vibrations. It wasn't refined further, since a small error in their forces would change the static permittivity by under 4%."], "structure": {"cell": {"a": 6.909, "c": 11.818}, "sites": [["Ba", "4a", 0, 0, 0.25], ["Nd", "8h", 0.1755, 0.6755, 0], ["Zn", "4b", 0, 0.5, 0.25], ["O", "4c", 0, 0, 0], ["O", "16l", 0.1438, 0.6438, 0.3693]], "relaxed_in": "BLYP", "starting_structure": "a measured one from the Crystallography Open Database"}, "values": {"electronic_permittivity": 4.64, "static_permittivity": 37.5, "refractive_index": 2.153, "birefringence": 0.017, "lowest_optical_vibration_at_Γ_in_cm⁻¹": 60, "highest_vibration_at_Γ_without_the_longitudinal_shift_in_cm⁻¹": 603, "highest_vibration_at_Γ_with_the_longitudinal_shift_in_cm⁻¹": 609}, "notes_on_the_results": {"notes": ["Electronic permittivity ε∞, with the ions held: 4.66 in the plane of a and b and 4.59 along c, with a mean of 4.64. Well below the gap and above the vibrations, the mean gives a refractive index of 2.153, and the birefringence is 0.017, with the lower index for a field along c.", "Born charges in e, as means over directions: Ba +2.72 (principal values +2.54, +2.54 and +3.08), Nd +3.97 (principal values +3.48, +3.97 and +4.46), Zn +2.06 (principal values +1.72, +1.72 and +2.73), O1 −2.65 (principal values −2.97, −2.97 and −2.00), O2 −2.52 (principal values −3.10, −2.25 and −2.21).", "Static permittivity, with the ions free and the cell held: 39.9 in the plane of a and b and 32.7 along c, with a mean of 37.5. Of the 32.9 that the ions add to the mean, 10.7 comes from the vibration at 125 cm⁻¹ (kinetic energy 45% Nd, 29% O and 25% Zn), 7.19 from that at 147 cm⁻¹ (54% Nd and 44% O) and 5.38 from that at 87 cm⁻¹ (69% Ba and 17% O). The lowest vibration that adds 0.1 or more is at 86 cm⁻¹ (69% Ba and 24% Nd), and adds 2.12. The polar vibrations' mean frequency, weighted by what each adds and taken over inverse squares, is 122 cm⁻¹.", "Optical vibrations at Γ, without the longitudinal shift, run from 60 to 603 cm⁻¹, and number 51. The lowest one's kinetic energy is 80% Ba and 15% Nd, and the highest one's 100% O. With the field that a long polar wave brings, the highest frequency in any direction is 609 cm⁻¹, and that vibration's kinetic energy is 89% O."]}, "run_times": {"this_calculation": ["Our DFT code, BLYP DFPT Γ-point phonons, permittivity and Born charges with their ground state (18 atoms, 32 k-points, 64-point k-mesh for the field's response in a reduced basis): 2.1 min on 16 vCPUs (AMD EPYC)."]}}